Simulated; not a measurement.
{"formula": "Sm2(SeO3)3", "space_group": "P-1", "property": "elastic stiffness", "method": {"name": "r²SCAN, from the stresses under strains of about 1% with the atoms relaxed, at 0 K", "program": "our DFT code", "known_error": "In our tests of r²SCAN on semiconductors and insulators without moments, the bulk modulus was typically 6% from the measured one (167 crystals), and the shear modulus 4%, mostly too high (57)."}, "notes": ["The constants are the independent ones, in Voigt's notation, with x along a and y in the plane of a and b.", "The first three moduli are a polycrystal's, as Hill's means of Reuss's and Voigt's bounds, and they give the sound speeds and the Debye temperature. The hydrostatic bulk modulus is a single crystal's, in the limit of zero pressure. The minimum conductivity is Cahill's estimate of what vibrations alone would carry in the same solid fully disordered, at high temperature, and isn't the crystal's.", "An elastically stable crystal can still have unstable vibrations.", "With 4f held in the core, any softening from those electrons' order or their response to a strain is left out. In our tests on 19 such crystals of trivalent lanthanides, eight of them elements, the bulk modulus was typically 4% from the measured one.", "The remaining notes are on the crystal's structure and ground state.", "Sm is calculated as trivalent, with its 4f electrons held in the core, so their moment and levels are left out. Its PAW file is pslibrary's, regenerated with an added f projector that was set by agreement with VASP.", "Sm's empty 4f level may really lie below the conduction band, and narrow the gap.", "The gap in r²SCAN is usually too narrow, unless a real 4f level lies inside it."], "caution": "Some of these results are doubtful; see the notes after them.", "values": {"bulk_modulus_GPa": 42.4, "shear_modulus_GPa": 26.2, "young_modulus_GPa": 65.2, "poisson_ratio": 0.24, "elastically_stable": true, "elastic_constants_GPa": {"C11": 126, "C12": 21.4, "C13": 23.5, "C22": 70.4, "C23": 20.8, "C33": 97.0, "C44": 21.0, "C55": 37.7, "C66": 17.2, "C14": -7.0, "C15": 14.2, "C16": 2.3, "C24": -18.8, "C25": 1.3, "C26": -5.4, "C34": 0.2, "C35": 3.7, "C36": -1.7, "C45": 1.9, "C46": 0.2, "C56": -5.9}, "density_g_per_cm3": 5.34, "hydrostatic_bulk_modulus_GPa": 37.6, "bulk_modulus_bounds_GPa": [37.6, 47.2], "shear_modulus_bounds_GPa": [22.1, 30.4], "universal_anisotropy_index": 2.1, "bulk_over_shear_modulus": 1.62, "young_moduli_along_x_y_z_GPa": [109, 46.6, 86.2], "linear_compressibilities_along_x_y_z_per_TPa": [5.43, 15.4, 5.86], "longitudinal_sound_speed_km_per_s": 3.81, "transverse_sound_speed_km_per_s": 2.22, "mean_sound_speed_km_per_s": 2.46, "debye_temperature_K": 296, "minimum_lattice_thermal_conductivity_W_per_m_K": 0.75}, "structure": {"cell": {"a": 6.991, "b": 7.946, "c": 9.102, "alpha": 69.93, "beta": 75.75, "gamma": 63.93}, "sites": [["Sm", "2i", 0.127, 0.3507, 0.3228], ["Sm", "2i", 0.2726, 0.6883, 0.8704], ["Se", "2i", 0.0475, 0.8243, 0.2543], ["Se", "2i", 0.3111, 0.2345, 0.9641], ["Se", "2i", 0.3705, 0.7812, 0.4879], ["O", "2i", 0.0388, 0.3333, 0.5935], ["O", "2i", 0.1087, 0.2182, 0.1074], ["O", "2i", 0.1399, 0.7895, 0.6146], ["O", "2i", 0.1736, 0.0196, 0.8364], ["O", "2i", 0.178, 0.6629, 0.1427], ["O", "2i", 0.1999, 0.4376, 0.8209], ["O", "2i", 0.3322, 0.0135, 0.4145], ["O", "2i", 0.4023, 0.3439, 0.0529], ["O", "2i", 0.469, 0.3148, 0.3609]], "relaxed_in": "r²SCAN", "starting_structure": "a calculated one from the Materials Project"}, "ground_state": {"method": "r²SCAN", "program": "our DFT code", "energy_above_hull_meV_per_atom": 0, "magnetic_order_without_4f_moments": "none"}, "notes_on_the_results": {"notes": ["The crystal is so anisotropic that its polycrystal's shear modulus, and what follows from that, is only a rough guide."]}, "run_times": {"this_property": ["Our DFT code, r²SCAN relaxation in a fixed cell for the elastic constants, 13 runs (28 atoms, 60 k-points): from 28 s (6 steps) to 61 s (7 steps) on 16 vCPUs (AMD EPYC), summing to 10 min."]}}